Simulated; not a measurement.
{"formula": "Ba6NiPt", "space_group": "P-31c", "property": "relaxed structure and formation energy", "method": {"name": "r²SCAN", "program": "our DFT code", "known_error": "On magnetic metals in our tests, it missed measured formation enthalpies by 0.08 eV per atom and volumes by 2% on average. Its competing phases and elements may have used any of our builds. Put on one zero, their energies agreed within 0.13 meV per atom in nine of ten, but about one magnetic run in fifty ended in another state."}, "notes": ["A learned potential took the relaxation's first steps, and DFT finished it. No distortion of lower symmetry was looked for, except any that an order of spins or orbitals brings, so the crystal may be unstable against one.", "The values with spin–orbit coupling rest on a further run, with no atom moved and the spins started along c. All the others leave it out. In our tests on six compounds, our DFT code and VASP differed by 0.01 eV per atom on average in the coupling's effect on the formation energy.", "The hull is built from a list of measured and predicted phases of these elements, in the same method. Most of those were relaxed by a learned potential and then loosely by DFT, which in a few left the potential's cell as it was.", "In our tests the cohesive energies of 22 transition metals missed by 0.4 eV per atom on average, and a compound carries its elements' errors in proportion.", "The states at the Fermi level are averaged over about 0.1 eV.", "The formation energy is relative to bcc Ba, ferromagnetic fcc Ni and fcc Pt.", "Our list of phases has no other structure of this formula, so none was compared.", "r²SCAN can give a metal moments that are too large, or that the real one lacks, and can choose the wrong order."], "caution": "Some of these results are doubtful; see the notes after them.", "values": {"formation_energy_eV_per_atom": -0.248, "energy_above_hull_meV_per_atom": 45, "cohesive_energy_eV_per_atom": 3.07, "band_gap_eV": 0.0, "states_at_fermi_level_per_eV_per_atom": 0.66, "unenhanced_sommerfeld_coefficient_mJ_per_K2_per_mol_of_atoms": 1.56, "density_g_per_cm3": 4.57, "volume_Å3_per_atom": 49.0, "magnetic_order": "ferrimagnetic", "kind_of_order_is_decided_in_this_method": false, "net_moment_μB_per_formula_unit": 0.2, "formation_energy_with_spin_orbit_eV_per_atom": -0.231, "band_gap_with_spin_orbit_eV": 0.0, "states_at_fermi_level_with_spin_orbit_per_eV_per_atom": 0.69, "dimensions_of_bonding": 3, "is_polar": false, "nearest_neighbours_Å": {"Ba–Ni": 3.15, "Ba–Pt": 3.16}, "neighbours": {"Ba": "1 Ni at 3.15 Å and 1 Pt at 3.16 Å (Ni–Ba–Pt 136°)", "Ni": "6 Ba at 3.15 Å [octahedron]", "Pt": "6 Ba at 3.16 Å [octahedron]"}, "energy_above_that_mixture_meV_per_atom": 45}, "structure": {"cell": {"a": 7.806, "c": 14.857}, "sites": [["Ba", "12i", 0.0144, 0.3338, 0.1243], ["Ni", "2b", 0, 0, 0], ["Pt", "2c", "1/3", "2/3", 0.25]], "relaxed_in": "r²SCAN", "before_relaxation": {"source": "a calculated one from the Alexandria database", "space_group": "P-31c", "cell": {"a": 7.834, "c": 14.904}, "sites": [["Ba", "12i", 0.0118, 0.3328, 0.1248], ["Ni", "2b", 0, 0, 0], ["Pt", "2c", "1/3", "2/3", 0.25]]}}, "notes_on_the_results": {"notes": ["The relaxed crystal is itself among the listed phases, one from Alexandria.", "The magnetic order is undecided, since the lowest states are too close to rank with confidence.", "In its magnetic order, a distortion shifts atoms by up to 0.02 Å, which is averaged out in the structure that is given."]}, "run_times": {"relaxation_and_ground_state": ["The learned potential PET-OMat, first guess at the structure, which DFT may not use (16 atoms): 9 s on 4 vCPUs (AMD EPYC).", "Our DFT code, r²SCAN single point, 2 runs (16 atoms): 17 s (48 k-points, light settings) and 1.7 min (18 k-points, spin-polarised) on 4 vCPUs (AMD EPYC).", "Our DFT code, r²SCAN single point, 8 runs (spin-polarised, light settings): from 18 s (16 atoms, 48 k-points) to 5.3 min (32 atoms, 48 k-points) on 16 vCPUs (AMD EPYC), summing to 13 min.", "Our DFT code, r²SCAN relaxation, 5 runs: from 19 s (16 atoms, 75 k-points, 5 steps) to 12 min (32 atoms, 75 k-points, spin-polarised, 7 steps) on 16 vCPUs, summing to 15 min.", "Our DFT code, r²SCAN single point with band energies (32 atoms, 75 k-points, bands at 30 k-points, spin-polarised): 4.9 min on 16 vCPUs (AMD EPYC).", "Our DFT code, r²SCAN single point with density of states (32 atoms, 16 k-points, 128-point k-mesh for the density of states, spin-polarised): 1.8 min on 16 vCPUs (AMD EPYC).", "Our DFT code, r²SCAN+SOC single point with density of states (32 atoms, 16 k-points, 128-point k-mesh for the density of states): 6.9 min on 16 vCPUs (AMD EPYC).", "Together these used 11 vCPU-hours."]}}